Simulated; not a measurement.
{"property": "how strain changes a hop's barrier", "host": "diamond", "formula": "C", "defect": "an interstitial F", "symbol": "F_i", "method": "Plane-wave PAW DFT, in a supercell of 256 sites with one k-point away from Γ, Gaussian smearing of 0.01 eV and no symmetry, at 0 K and without vibrations, dispersion or spin–orbit coupling. The starts are the lowest form and the highest saddle of the lowest path for long-range travel that a search with elastic bands had found in r²SCAN, without strain and with an older build. r²SCAN relaxed the atoms to 0.005 eV/Å without strain, and to 0.01 at each strain of the series. The saddle, to twice those forces, came from a minimum-mode search that tested its curvature and order once but not its ends, and was mostly followed by relaxations across that mode and our own Newton steps along it. HSE06 and PBEsol each moved the atoms again, without strain. Each method has its own lattice and elastic constants, and its cutoff's middle is 570 eV in r²SCAN, 510 eV in HSE06 and 510 eV in PBEsol. Each relaxed cell was searched for lower electronic states, with an open shell's net spin held. A strained one starts from the unstrained structure and magnetic order, so another form may come lower under strain. Dipoles come from the stress less the perfect supercell's, averaged over the defect's own symmetry. Charged formation energies have Kumagai and Oba's correction, with r²SCAN's static permittivity and its slope in the strain. Their dipoles take the band edge's own slope, in place of the program's estimated offset. A barrier is a plain difference of energies.", "known_error": "This kind missed its check against measurements. The main methods missed five measured migration volumes, all small, by 93% of their mean size on average. Only one was in a host with a gap, germanium, where r²SCAN has the right sign but over twice the size. No saddle's anisotropy was checked. A migration volume can depend on the supercell's size, mostly in oxides and Ge. In r²SCAN a larger supercell changed 13 of 77 migration volumes by over 10% and 0.5 Å³, with a median of 19% among those. Ten of them were among the 32 in oxides, and two among the five in Ge.", "definitions": "Strain and stress are positive in tension. The conventional cell's a lies along x and its b in the plane of x and y, and tensors are listed as xx, yy, zz, yz, xz and xy. The elastic dipole is minus the formation energy's slope in the strain, with the atoms' chemical potentials fixed. The relaxation volume is that energy's slope in the pressure, where 1 Å³ is 6.24 meV/GPa. It's the crystal's change of volume at a fixed number of sites. An atom's listed neighbours are only its nearest, and may leave out bonds that are over about a tenth longer. A charged defect's values depend on where its electrons go, and have the Fermi level tied to the valence band's top unless they name the conduction band. Where a strain splits either edge, dipoles and slopes take its mean. The barrier is the saddle's energy over the lowest form's, which needn't lie beside it, and leaves out the defect's formation. The migration dipole is the saddle's less the mean over the lowest form's orientations, and a positive migration volume means that pressure raises the barrier. Under biaxial strain the crystal is a film on the named plane with a free face, and under uniaxial stress a bar along the named direction with free sides, both by linear elasticity. Slopes are for the printed orientation under each equivalent plane or direction. The series takes at each sign the one that lowers the energy most, as if the defect could turn, and does so for the form and the saddle separately, so it gives the easiest copy of this hop, which needn't be enough for long-range travel. The barrier's slopes hold only while a strain splits the lowest form's orientations by less than kT.", "notes": ["By the search, a change of spin on the way could lower the barrier.", "This charge needn't be the stable one at a given Fermi level.", "In r²SCAN the search for lower electronic states lowered the saddle by 1.04 eV, and the values are for that lower state."], "host_crystal": {"space_group": "Fd-3m", "a_b_c_Å": {"r²SCAN": [3.56, 3.56, 3.56], "HSE06": [3.546, 3.546, 3.546], "PBEsol": [3.554, 3.554, 3.554]}, "volume_per_atom_Å3": {"r²SCAN": 5.64, "HSE06": 5.57, "PBEsol": 5.61}, "bulk_modulus_GPa": {"r²SCAN": 451, "HSE06": 470, "PBEsol": 450}, "elastic_constants_in_r²SCAN_GPa": {"C11": 1114, "C12": 120, "C44": 588}, "band_gap_eV": {"r²SCAN": 4.36, "HSE06": 5.33, "PBEsol": 4.03}, "gap_under_pressure_meV_per_GPa": {"r²SCAN": 5.2, "HSE06": 5.3, "PBEsol": 5.0}}, "lowest_form": {"charge": 1, "net_spin_μB": 0, "structure_in_r²SCAN": {"point_group_within_0.04_Å": "2", "in_words": "One F lies between the sites, with 2 C at 1.33 Å. One C has 1 F at 1.33 Å and 3 C at 1.47 to 1.54 Å, and lies 0.50 Å from a site of C, which in the perfect crystal has 4 neighbours at a mean 1.54 Å. The host's other largest moves are C by 0.49 Å.", "nearest_atoms_Å": ["C -0.51 0.37 -0.22", "F 0.51 -0.37 0.22", "C 0.95 -1.10 1.24", "C -1.17 1.03 0.91", "C -1.21 -0.75 -0.93", "C 0.60 1.12 -0.98"]}, "Bader_charges_and_volumes_in_r²SCAN": "F -0.74 e and 5.9 Å³; C +0.33 e and 4.8 Å³", "elastic_dipole_eV": {"r²SCAN": [29.7, 30.0, 29.7, -20.2, 18.3, -20.2], "HSE06": [29.7, 30.0, 29.7, -20.1, 18.3, -20.1], "PBEsol": [28.9, 29.1, 28.9, -19.2, 17.3, -19.2]}, "relaxation_volume_Å3": {"r²SCAN": 10.6, "HSE06": 10.1, "PBEsol": 10.3}, "relaxation_volume_with_the_Fermi_level_at_the_conduction_band_Å3": {"r²SCAN": 11.4, "HSE06": 11.0, "PBEsol": 11.1}}, "saddle": {"charge": 1, "net_spin_μB": 2, "structure_in_r²SCAN": {"point_group_within_0.04_Å": "mm2", "in_words": "One F lies between the sites, with 1 C at 1.29 Å. One C has 1 F at 1.29 Å and 2 C at 1.41 Å, and lies 0.55 Å from a site of C, which in the perfect crystal has 4 neighbours at a mean 1.54 Å. The host's other largest moves are C by 0.44 Å and C by 0.44 Å. The largest moments, in μB, are 0.53 on C, 0.31 on C, 0.31 on C and 0.12 on F.", "nearest_atoms_Å": ["C -0.65 0.00 0.00", "F 0.65 0.00 0.00", "C -1.15 0.93 0.93", "C -1.15 -0.93 -0.93", "C 1.04 -1.15 1.15", "C 1.04 1.15 -1.15"]}, "Bader_charges_and_volumes_in_r²SCAN": "F -0.64 e and 5.9 Å³; C +0.32 e and 5.3 Å³", "elastic_dipole_eV": {"r²SCAN": [48.6, 27.3, 27.3, -14.5, 0.0, 0.0], "HSE06": [48.4, 27.4, 27.4, -14.1, 0.0, 0.0], "PBEsol": [46.5, 26.7, 26.7, -13.8, 0.0, 0.0]}, "relaxation_volume_Å3": {"r²SCAN": 12.2, "HSE06": 11.7, "PBEsol": 11.8}, "relaxation_volume_with_the_Fermi_level_at_the_conduction_band_Å3": {"r²SCAN": 13.0, "HSE06": 12.6, "PBEsol": 12.6}}, "hop": {"largest_moves_between_its_ends": "F by (0.0, 0.6, -0.6) Å", "barrier_eV": {"r²SCAN": 3.27, "HSE06": 3.78, "PBEsol": 3.4}, "migration_dipole_eV": {"r²SCAN": [18.9, -2.5, -2.5, -14.5, 0.0, 0.0], "HSE06": [18.6, -2.4, -2.4, -14.1, 0.0, 0.0], "PBEsol": [17.5, -2.2, -2.2, -13.8, 0.0, 0.0]}, "migration_volume_Å3": {"r²SCAN": 1.6, "HSE06": 1.6, "PBEsol": 1.5}, "slopes_of_the_barrier": {"meV_per_%_of_biaxial_strain": {"(0 0 1), (0 1 0)": {"r²SCAN": -169, "HSE06": -169, "PBEsol": -159}, "(1 0 0)": {"r²SCAN": 90, "HSE06": 92, "PBEsol": 90}}, "meV_per_%_of_strain_under_uniaxial_stress": {"[1 1 0], [1 -1 0], [1 0 -1], [1 0 1]": {"r²SCAN": -83, "HSE06": -83, "PBEsol": -78}, "[0 1 1]": {"r²SCAN": 192, "HSE06": 188, "PBEsol": 184}, "[0 1 -1]": {"r²SCAN": -103, "HSE06": -97, "PBEsol": -94}}}, "classical_rates_with_an_assumed_prefactor_of_1e13_per_s": {"at_400_°C": {"log10_of_hops_per_s": {"r²SCAN": -11.5, "HSE06": -15.3, "PBEsol": -12.4}, "factor_at_1_GPa_of_pressure": {"r²SCAN": 0.84, "HSE06": 0.84, "PBEsol": 0.85}, "range_of_the_methods_in_decades": 3.8}, "at_1000_°C": {"log10_of_hops_per_s": {"r²SCAN": 0.1, "HSE06": -2.0, "PBEsol": -0.5}, "factor_at_1_GPa_of_pressure": {"r²SCAN": 0.91, "HSE06": 0.91, "PBEsol": 0.92}, "range_of_the_methods_in_decades": 2.0}}}, "agreement_of_the_methods": "Each of the defect's volumes and slopes has 3 methods. Of the 10 that aren't close to zero, they agree on every sign, and their range is a median 4% of the largest size.", "series_in_r²SCAN": {"hydrostatic_pressure": {"volume_change_%": [-1.5, 0.0, 1.5], "pressure_GPa": [6.98, 0.0, -6.57], "lowest_form": {"mean_distance_from_F_to_its_2_nearest_C_Å": [1.326, 1.331, 1.336]}, "saddle": {"mean_distance_from_F_to_its_1_nearest_C_Å": [1.289, 1.292, 1.296]}, "barrier_eV": [3.337, 3.267, 3.198]}, "biaxial_strain_on_(0 0 1)_unless_another_is_named": {"strain_%": [-2.0, -1.0, 0.0, 1.0, 2.0], "stress_GPa": [-26.09, -12.55, 0.0, 11.63, 22.39], "volume_change_per_unit_strain": 1.78, "lowest_form": {"plane": ["(0 1 0)", "(0 1 0)", null, "(0 0 1)", "(0 0 1)"], "mean_distance_from_F_to_its_2_nearest_C_Å": [1.319, 1.325, 1.331, 1.337, 1.342]}, "saddle": {"plane": ["(1 0 0)", "(1 0 0)", null, "(0 0 1)", "(0 0 1)"], "mean_distance_from_F_to_its_1_nearest_C_Å": [1.286, 1.289, 1.292, 1.297, 1.301]}, "barrier_eV": [3.062, 3.172, 3.267, 3.097, 2.924]}, "uniaxial_stress_along_[1 1 0]_unless_another_is_named": {"strain_%": [-1.0, 0.0, 1.0], "stress_GPa": [-12.31, 0.0, 11.54], "volume_change_per_unit_strain": 0.88, "lowest_form": {"direction": ["[1 1 0]", null, "[1 -1 0]"], "mean_distance_from_F_to_its_2_nearest_C_Å": [1.33, 1.331, 1.336]}, "saddle": {"direction": ["[0 1 1]", null, "[0 1 -1]"], "mean_distance_from_F_to_its_1_nearest_C_Å": [1.291, 1.292, 1.294]}, "barrier_eV": [3.283, 3.267, 3.364]}}, "run_times": ["r²SCAN relaxation and search for lower states of the perfect supercell, in the DFT code (256 atoms): 198 s on 8 vCPUs (AMD EPYC).", "r²SCAN relaxation and search for lower states, in the DFT code (257 atoms): 120 s on 8 vCPUs (AMD EPYC).", "r²SCAN relaxations and searches for lower states under strain of the perfect supercell, in the DFT code, 8 runs (256 atoms): 145 to 320 s each on 8 vCPUs (AMD EPYC, Intel Xeon).", "r²SCAN relaxations and searches for lower states under strain, in the DFT code (257 atoms): 2,912 s on 8 vCPUs (Intel Xeon).", "r²SCAN saddle search and search for lower states, in the DFT code (257 atoms): 5,002 s on 8 vCPUs (Intel Xeon).", "r²SCAN saddle searches and searches for lower states under strain, in the DFT code (257 atoms): 1,842 s on 8 vCPUs (AMD EPYC).", "HSE06 relaxation and search for lower states of the perfect supercell, in the DFT code (256 atoms): 982 s on 8 vCPUs (AMD EPYC).", "HSE06 relaxation and search for lower states, in the DFT code (257 atoms): 2,084 s on 8 vCPUs (AMD EPYC 9755).", "HSE06 saddle search and search for lower states, in the DFT code (257 atoms): 2,487 s on 8 vCPUs (Intel Xeon).", "PBEsol relaxation and search for lower states of the perfect supercell, in the DFT code (256 atoms): 54 s on 8 vCPUs (AMD EPYC).", "PBEsol relaxation and search for lower states, in the DFT code (257 atoms): 372 s on 8 vCPUs (Intel Xeon).", "PBEsol saddle search and search for lower states, in the DFT code (257 atoms): 325 s on 8 vCPUs (Intel Xeon)."]}